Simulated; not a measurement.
{"subject": "A step of wet etching: the Si–N bond of Si(NH₂)₂(OH)–NH₂, attacked in water by HO₂⁻, keeping its O–O bond, with 3 further water molecules", "context": "The cluster is a free molecule that stands for one site of silicon nitride, with no lattice to hold it. The etchant is met in the SC-1 clean. Clusters and etchants are crossed systematically, so this needn't be a workable etch, and one step's rate isn't a film's etch rate.", "cluster_smiles": "N[Si:1](N)(O)[NH2:2]", "etchant_smiles": "[O-:3]O", "numbered_atoms": "1 is the centre, 2 leaves it, and 3 or an atom like it attacks. Protons on N, O, S and halogens are free to move, so the names are of the starting forms.", "total_charge": -1, "method": {"search": "A learned potential (OrbMol-v2), with a correction for the solvent that we fitted to DFT, searched at random for the complexes, intermediates and saddles, with protons passing directly or by way of the other molecules. It kept only paths on which the named etchant breaks the named bond, though a water may bind the centre too, and which leave the cluster's other bonds whole. So an attack by another of the molecules, on another bond or on a capping group may be faster. Most of that search ran on a quicker network that we taught to copy the potential, which then refined the lowest. All structures are closed shells, so no path by way of radicals, or of the solid's own electrons and holes, was searched.", "structures_and_vibrations": "B3LYP-D4 in PySCF, in a C-PCM continuum of water with SMD's radii (but at least 2 Å for metals), then converged the lowest candidates, followed each saddle downhill to both its ends by relaxations in short steps, and gave the vibrations, by differences of its forces. Its basis is def2-SVP on H to F, and def2-TZVP on heavier atoms without the main groups' f functions, with diffuse functions on N, chalcogens and halogens. Every structure, vibration and energy here is from DFT or beyond. ", "energies": "Final energies are single points by PySCF, in the def2-TZVPD basis with density fitting, in SMD's continuum of water at 25 °C, with SMD18's radii for Br and I and at least 2 Å for each metal. Elements past Kr have def2's scalar-relativistic core potentials, and there is no other relativity, no spin–orbit coupling and no counterpoise correction. The second continuum is C-PCM, with 1.2 times the van der Waals radii (1.32 Å for H, and at least 2.4 Å for metals) and no surface tensions. The values in a vacuum are on the same structures. There most ions with two or more negative charges don't bind their last electrons, which only the basis holds in. CCSD(T) is a composite estimate of its basis limit in a vacuum, with ωB97M-V's solvation energy added: Hartree–Fock in quadruple zeta, MP2's correlation extrapolated from triple and quadruple zeta (both by PySCF), and Psi4's DLPNO-CCSD(T) less its local MP2 in triple zeta, with its normal cut-offs, but for a tight one on pairs and looser ones on triples. The bases are jun-cc-pV(n+d)Z for H, B to F and Al to Cl, cc-pwCVnZ for the d block, and aug-cc-pwCVnZ less its highest diffuse shell for the heavier p block, with core potentials from Cu on. The d block's outer cores and the heavier p block's d shells are correlated, and other cores are frozen. On 14 small reactions of ours, the local approximation was 0.014 eV (0.6% of their mean size) from canonical CCSD(T) on average, and at most 0.04 eV (3%), and bound every complex a little too weakly.", "charges_and_bond_orders": "Charges, Wiberg's bond orders (both in intrinsic atomic orbitals) and frontier levels are ωB97M-V's in SMD. Atoms are numbered by their lines in that point's own structure, and angles are in degrees.", "free_energies": "A free energy adds to each method's energy the zero-point and thermal terms of a rigid rotor and harmonic oscillator, with Grimme's free-rotor entropy for soft modes, at 1 mol/L. Each state is the lowest arrangement that was found for it, with no symmetry number or entropy of conformers, so values are for one bond. Changes of conformer and of hydrogen bonds, the moves of protons away from an intermediate's centre or within the reactants' and products' complexes, and a metal's uptake of water are all taken to be fast.", "barriers_and_rates": "The barrier is the largest rise in free energy along the path, from the separate reactants, their complex, or any intermediate that is reached before that rise's top. B3LYP-D4, with estimated thermal terms, judges which minima off the path are so reached. But where such a minimum seemed deep enough to raise the barrier, and its way in lay within about 30 kJ/mol of that top, ωB97M-V at 25 °C settles it for all methods. Every method's barrier is along the path that is lowest by ωB97M-V, which needn't be its own lowest. Rates are Eyring's, with no tunnelling or recrossing. The continuum is that of pure water at 25 °C at every temperature, which is a rough stand-in for a hot or concentrated bath, and its own entropy is counted in the energy. Bringing molecules together costs a gas's entropy here, so a barrier from the separate reactants probably grows too fast with temperature, by roughly 15 kJ/mol in 100 K, and these rates give no reliable activation energy."}, "known_errors": "These calculations missed their check against measurements, in every method. On 31 measured rates of molecules in water, ωB97M-V's barriers are 13 kJ/mol (17%) off on average, which is over a hundredfold in rate. It orders 49 of 53 clearly different pairs of molecules' rates rightly, but its differences are about as far off as the measured ones are large. Against 19 etch rates of Si, Ge and their compounds, each taken as one site's barrier, it's 27 kJ/mol (30%) off, and orders only 16 of 21 clear pairs rightly, so it doesn't predict selectivities. Its 22 activation energies are 30 kJ/mol (51%) too low on average. No molecule tested an oxidation, fluoride's attack on Si, or any bond of Si or Ge but Si–O, and nothing tested HfO₂, ZrO₂, a low-k film or any III–V compound but AlN. For Si–N bonds, ωB97M-V's barriers are 38 kJ/mol (40%) too low on average against six etch rates of silicon nitride, and they wrongly make it faster than silica in dilute HF. In our own tests, three new searches in place of the one, with an earlier and less thorough way of following them up, moved 102 barriers by 4 kJ/mol (6%) on average, 13 of them by over 10, and by at most 26. Converging and vibrating the structures again in a triple-zeta basis on every atom moved 21 smaller cases' barriers by 1.2 kJ/mol (1.4%) on average, and by at most 4. The forces leave out the grid's response. Adding it, on a finer grid, moved 34 structures' free energies by 0.3 kJ/mol on average (0.4% of a typical barrier), and by at most 3.", "separate_reactants": {"about": "The zero of every level is the cluster alone at 1 mol/L, and the etchant together with its waters at 1 mol/L, each in the continuum. The etchant's waters are arranged as in a further search, for forms with fewer hydrogen bonds, whose softer vibrations lower the free energy. ", "cluster": {"centre": "Si2", "centre's_charge": 1.79, "centre's_neighbours": [{"atoms": "Si2–N4", "group": "NH₂, which leaves", "length_ang": 1.707, "bond_order": 0.83, "charge": -1.06, "hydrogen_bonds_accepted": 0}, {"atoms": "Si2–N1", "group": "NH₂", "length_ang": 1.719, "bond_order": 0.8, "charge": -1.07, "hydrogen_bonds_accepted": 0, "angle_from_the_leaving_atom": 105}, {"atoms": "Si2–N3", "group": "NH₂", "length_ang": 1.716, "bond_order": 0.8, "charge": -1.06, "hydrogen_bonds_accepted": 0, "angle_from_the_leaving_atom": 106}, {"atoms": "Si2–O5", "group": "OH", "length_ang": 1.669, "bond_order": 0.7, "charge": -0.93, "hydrogen_bonds_accepted": 0, "angle_from_the_leaving_atom": 119}], "highest_filled_eV": -9.306, "lowest_empty_eV": 0.772}, "etchant_with_its_waters": {"molecules": "HO₂⁻ + 3 H₂O", "highest_filled_eV": -8.871, "imaginary_modes_counted_as_real_per_cm": ["54i"]}}, "mechanism": "associative: the centre takes a new group, and the bond breaks afterwards", "lowest_path_found": [{"point": "the reactants' complex", "molecules": "SiH₆N₃O⁻ + H₂O₂ + 3 H₂O", "free_energy_at_25_C_kJ_per_mol": {"ωB97M-V": 18.4, "PBE0-D3(BJ)": 9.3, "r²SCAN-D4": 6.4, "LC-ωPBE-D3(BJ)": 19.5, "CCSD(T)": 17.9, "ωB97M-V in C-PCM": 17.1}, "energy_without_thermal_terms_by_ωB97M-V_kJ_per_mol": -57.9, "centre": "Si2", "centre's_charge": 1.77, "centre's_neighbours": [{"atoms": "Si2–N5", "group": "NH₂, which leaves", "length_ang": 1.769, "bond_order": 0.68, "charge": -1.01, "hydrogen_bonds_accepted": 1}, {"atoms": "Si2–N1", "group": "NH₂", "length_ang": 1.728, "bond_order": 0.79, "charge": -1.06, "hydrogen_bonds_accepted": 0, "angle_from_the_leaving_atom": 116}, {"atoms": "Si2–N3", "group": "NH₂", "length_ang": 1.747, "bond_order": 0.73, "charge": -1.02, "hydrogen_bonds_accepted": 1, "angle_from_the_leaving_atom": 101}, {"atoms": "Si2–O4", "group": "O", "length_ang": 1.605, "bond_order": 0.9, "charge": -1.03, "hydrogen_bonds_accepted": 3, "angle_from_the_leaving_atom": 108}]}, {"point": "saddle 1", "what": "Between the two ends of its descents, Si2–O7 forms.", "unstable_mode_per_cm": "141i", "that_mode_mostly_changes": ["Si2–O7"], "free_energy_at_25_C_kJ_per_mol": {"ωB97M-V": 51.6, "PBE0-D3(BJ)": 51.8, "r²SCAN-D4": 45.6, "LC-ωPBE-D3(BJ)": 56.0, "CCSD(T)": 54.8, "ωB97M-V in C-PCM": 53.5}, "energy_without_thermal_terms_by_ωB97M-V_kJ_per_mol": -23.6, "centre": "Si2", "centre's_charge": 1.76, "centre's_neighbours": [{"atoms": "Si2–N5", "group": "NH₂, which leaves", "length_ang": 1.741, "bond_order": 0.75, "charge": -1.02, "hydrogen_bonds_accepted": 1}, {"atoms": "Si2–N1", "group": "NH₂", "length_ang": 1.754, "bond_order": 0.72, "charge": -1.02, "hydrogen_bonds_accepted": 1, "angle_from_the_leaving_atom": 115}, {"atoms": "Si2–N3", "group": "NH₂", "length_ang": 1.715, "bond_order": 0.82, "charge": -1.04, "hydrogen_bonds_accepted": 0, "angle_from_the_leaving_atom": 122}, {"atoms": "Si2–O4", "group": "OH", "length_ang": 1.704, "bond_order": 0.66, "charge": -0.94, "hydrogen_bonds_accepted": 0, "angle_from_the_leaving_atom": 101}, {"atoms": "Si2–O7", "group": "O(O)", "length_ang": 2.412, "bond_order": 0.18, "charge": -0.54, "hydrogen_bonds_accepted": 2, "angle_from_the_leaving_atom": 78}]}, {"point": "intermediate 1", "what": "an adduct", "molecules": "SiH₈N₃O₃⁻ + 3 H₂O", "free_energy_at_25_C_kJ_per_mol": {"ωB97M-V": 32.2, "PBE0-D3(BJ)": 33.5, "r²SCAN-D4": 26.9, "LC-ωPBE-D3(BJ)": 35.7, "CCSD(T)": 32.0, "ωB97M-V in C-PCM": 36.5}, "energy_without_thermal_terms_by_ωB97M-V_kJ_per_mol": -49.9, "centre": "Si2", "centre's_charge": 1.73, "centre's_neighbours": [{"atoms": "Si2–N5", "group": "NH₂, which leaves", "length_ang": 1.769, "bond_order": 0.71, "charge": -1.0, "hydrogen_bonds_accepted": 1}, {"atoms": "Si2–N1", "group": "NH₂", "length_ang": 1.766, "bond_order": 0.72, "charge": -1.03, "hydrogen_bonds_accepted": 1, "angle_from_the_leaving_atom": 119}, {"atoms": "Si2–N3", "group": "NH₂", "length_ang": 1.763, "bond_order": 0.72, "charge": -1.0, "hydrogen_bonds_accepted": 1, "angle_from_the_leaving_atom": 124}, {"atoms": "Si2–O4", "group": "OH", "length_ang": 1.759, "bond_order": 0.57, "charge": -0.97, "hydrogen_bonds_accepted": 0, "angle_from_the_leaving_atom": 94}, {"atoms": "Si2–O6", "group": "O(O)", "length_ang": 1.901, "bond_order": 0.42, "charge": -0.56, "hydrogen_bonds_accepted": 1, "angle_from_the_leaving_atom": 84}]}, {"point": "saddle 2", "what": "Between the two ends of its descents, H20 moves from O8 to N5.", "unstable_mode_per_cm": "1041i", "that_mode_mostly_changes": ["N5–H20", "O8–H20"], "free_energy_at_25_C_kJ_per_mol": {"ωB97M-V": 46.6, "PBE0-D3(BJ)": 40.2, "r²SCAN-D4": 31.7, "LC-ωPBE-D3(BJ)": 46.2, "CCSD(T)": 47.6, "ωB97M-V in C-PCM": 48.6}, "energy_without_thermal_terms_by_ωB97M-V_kJ_per_mol": -29.1, "centre": "Si2", "centre's_charge": 1.74, "centre's_neighbours": [{"atoms": "Si2–N5", "group": "NH₂, which leaves", "length_ang": 1.896, "bond_order": 0.53, "charge": -0.91, "hydrogen_bonds_accepted": 1}, {"atoms": "Si2–N1", "group": "NH₂", "length_ang": 1.761, "bond_order": 0.73, "charge": -1.0, "hydrogen_bonds_accepted": 1, "angle_from_the_leaving_atom": 93}, {"atoms": "Si2–N3", "group": "NH₂", "length_ang": 1.756, "bond_order": 0.74, "charge": -1.01, "hydrogen_bonds_accepted": 1, "angle_from_the_leaving_atom": 91}, {"atoms": "Si2–O4", "group": "OH", "length_ang": 1.704, "bond_order": 0.66, "charge": -0.92, "hydrogen_bonds_accepted": 0, "angle_from_the_leaving_atom": 91}, {"atoms": "Si2–O6", "group": "O(O)", "length_ang": 1.833, "bond_order": 0.49, "charge": -0.6, "hydrogen_bonds_accepted": 0, "angle_from_the_leaving_atom": 177}], "other_changing_bonds": [{"atoms": "N5–H20", "length_ang": 1.317, "bond_order": 0.42}, {"atoms": "O8–H20", "length_ang": 1.2, "bond_order": 0.45}]}, {"point": "intermediate 2", "what": "an adduct", "molecules": "SiH₈N₃O₃⁻ + 3 H₂O", "free_energy_at_25_C_kJ_per_mol": {"ωB97M-V": 21.4, "PBE0-D3(BJ)": 20.0, "r²SCAN-D4": 9.0, "LC-ωPBE-D3(BJ)": 24.4, "CCSD(T)": 22.5, "ωB97M-V in C-PCM": 30.5}, "energy_without_thermal_terms_by_ωB97M-V_kJ_per_mol": -70.4, "note": "It's the same molecule as intermediate 4, but for its conformer and any protons away from the centre, with a like group named as the one that leaves. So no saddle need be crossed between them.", "centre": "Si2", "centre's_charge": 1.74, "centre's_neighbours": [{"atoms": "Si2–N5", "group": "NH₃, which leaves", "length_ang": 2.045, "bond_order": 0.37, "charge": -0.77, "hydrogen_bonds_accepted": 0}, {"atoms": "Si2–N1", "group": "NH₂", "length_ang": 1.751, "bond_order": 0.75, "charge": -1.03, "hydrogen_bonds_accepted": 1, "angle_from_the_leaving_atom": 88}, {"atoms": "Si2–N3", "group": "NH₂", "length_ang": 1.753, "bond_order": 0.74, "charge": -1.01, "hydrogen_bonds_accepted": 1, "angle_from_the_leaving_atom": 87}, {"atoms": "Si2–O4", "group": "OH", "length_ang": 1.677, "bond_order": 0.71, "charge": -0.96, "hydrogen_bonds_accepted": 0, "angle_from_the_leaving_atom": 84}, {"atoms": "Si2–O6", "group": "O(O)", "length_ang": 1.77, "bond_order": 0.57, "charge": -0.65, "hydrogen_bonds_accepted": 0, "angle_from_the_leaving_atom": 177}]}, {"point": "saddle 3", "what": "Between the two ends of its descents, H15 moves from O4 to O7.", "unstable_mode_per_cm": "948i", "that_mode_mostly_changes": ["O4–H15", "O7–H15"], "free_energy_at_25_C_kJ_per_mol": {"ωB97M-V": 28.4, "PBE0-D3(BJ)": 20.5, "r²SCAN-D4": 9.2, "LC-ωPBE-D3(BJ)": 28.2, "CCSD(T)": 30.3, "ωB97M-V in C-PCM": 35.0}, "energy_without_thermal_terms_by_ωB97M-V_kJ_per_mol": -53.1, "centre": "Si2", "centre's_charge": 1.74, "centre's_neighbours": [{"atoms": "Si2–N5", "group": "NH₃, which leaves", "length_ang": 2.052, "bond_order": 0.37, "charge": -0.77, "hydrogen_bonds_accepted": 0}, {"atoms": "Si2–N1", "group": "NH₂", "length_ang": 1.735, "bond_order": 0.79, "charge": -1.05, "hydrogen_bonds_accepted": 0, "angle_from_the_leaving_atom": 88}, {"atoms": "Si2–N3", "group": "NH₂", "length_ang": 1.768, "bond_order": 0.7, "charge": -1.01, "hydrogen_bonds_accepted": 1, "angle_from_the_leaving_atom": 87}, {"atoms": "Si2–O4", "group": "O", "length_ang": 1.654, "bond_order": 0.77, "charge": -1.02, "hydrogen_bonds_accepted": 2, "angle_from_the_leaving_atom": 88}, {"atoms": "Si2–O6", "group": "O(O)", "length_ang": 1.81, "bond_order": 0.53, "charge": -0.64, "hydrogen_bonds_accepted": 0, "angle_from_the_leaving_atom": 179}], "other_changing_bonds": [{"atoms": "O4–H15", "length_ang": 1.221, "bond_order": 0.42}, {"atoms": "O7–H15", "length_ang": 1.205, "bond_order": 0.43}]}, {"point": "intermediate 3", "what": "an adduct", "molecules": "SiH₈N₃O₃⁻ + 3 H₂O", "free_energy_at_25_C_kJ_per_mol": {"ωB97M-V": 15.4, "PBE0-D3(BJ)": 12.0, "r²SCAN-D4": 4.1, "LC-ωPBE-D3(BJ)": 16.1, "CCSD(T)": 16.1, "ωB97M-V in C-PCM": 21.8}, "energy_without_thermal_terms_by_ωB97M-V_kJ_per_mol": -64.4, "centre": "Si2", "centre's_charge": 1.72, "centre's_neighbours": [{"atoms": "Si2–N5", "group": "NH₃, which leaves", "length_ang": 2.074, "bond_order": 0.35, "charge": -0.77, "hydrogen_bonds_accepted": 0}, {"atoms": "Si2–N1", "group": "NH₂", "length_ang": 1.741, "bond_order": 0.78, "charge": -1.05, "hydrogen_bonds_accepted": 0, "angle_from_the_leaving_atom": 87}, {"atoms": "Si2–N3", "group": "NH₂", "length_ang": 1.765, "bond_order": 0.71, "charge": -1.01, "hydrogen_bonds_accepted": 1, "angle_from_the_leaving_atom": 86}, {"atoms": "Si2–O4", "group": "O", "length_ang": 1.632, "bond_order": 0.82, "charge": -1.05, "hydrogen_bonds_accepted": 3, "angle_from_the_leaving_atom": 90}, {"atoms": "Si2–O6", "group": "O(O)", "length_ang": 1.822, "bond_order": 0.5, "charge": -0.6, "hydrogen_bonds_accepted": 0, "angle_from_the_leaving_atom": 175}]}, {"point": "saddle 4", "what": "Between the two ends of its descents, Si2–N5 breaks.", "unstable_mode_per_cm": "71i", "that_mode_mostly_changes": ["Si2–N5"], "free_energy_at_25_C_kJ_per_mol": {"ωB97M-V": 16.8, "PBE0-D3(BJ)": 18.4, "r²SCAN-D4": 10.1, "LC-ωPBE-D3(BJ)": 24.2, "CCSD(T)": 19.2, "ωB97M-V in C-PCM": 16.0}, "energy_without_thermal_terms_by_ωB97M-V_kJ_per_mol": -51.5, "centre": "Si2", "centre's_charge": 1.77, "centre's_neighbours": [{"atoms": "Si2–N5", "group": "NH₃, which leaves", "length_ang": 2.81, "bond_order": 0.1, "charge": -0.84, "hydrogen_bonds_accepted": 0}, {"atoms": "Si2–N1", "group": "NH₂", "length_ang": 1.727, "bond_order": 0.78, "charge": -1.06, "hydrogen_bonds_accepted": 0, "angle_from_the_leaving_atom": 80}, {"atoms": "Si2–N3", "group": "NH₂", "length_ang": 1.744, "bond_order": 0.73, "charge": -1.01, "hydrogen_bonds_accepted": 1, "angle_from_the_leaving_atom": 78}, {"atoms": "Si2–O4", "group": "O", "length_ang": 1.6, "bond_order": 0.91, "charge": -1.06, "hydrogen_bonds_accepted": 3, "angle_from_the_leaving_atom": 81}, {"atoms": "Si2–O6", "group": "O(O)", "length_ang": 1.743, "bond_order": 0.58, "charge": -0.58, "hydrogen_bonds_accepted": 0, "angle_from_the_leaving_atom": 175}]}, {"point": "the products' complex", "molecules": "SiH₇N₂O₄⁻ + NH₃ + 2 H₂O", "free_energy_at_25_C_kJ_per_mol": {"ωB97M-V": -19.7, "PBE0-D3(BJ)": -19.0, "r²SCAN-D4": -32.1, "LC-ωPBE-D3(BJ)": -16.5, "CCSD(T)": -18.4, "ωB97M-V in C-PCM": -12.7}, "energy_without_thermal_terms_by_ωB97M-V_kJ_per_mol": -99.4, "centre": "Si2", "centre's_charge": 1.79, "centre's_neighbours": [{"atoms": "Si2–N5", "group": "NH₃, which leaves", "length_ang": 3.98, "bond_order": 0, "charge": -0.86, "hydrogen_bonds_accepted": 1}, {"atoms": "Si2–N1", "group": "NH₃", "length_ang": 1.973, "bond_order": 0.42, "charge": -0.78, "hydrogen_bonds_accepted": 0}, {"atoms": "Si2–N3", "group": "NH₂", "length_ang": 1.747, "bond_order": 0.74, "charge": -1.03, "hydrogen_bonds_accepted": 1}, {"atoms": "Si2–O4", "group": "OH", "length_ang": 1.692, "bond_order": 0.68, "charge": -0.93, "hydrogen_bonds_accepted": 0}, {"atoms": "Si2–O6", "group": "O(O)", "length_ang": 1.78, "bond_order": 0.56, "charge": -0.65, "hydrogen_bonds_accepted": 0}, {"atoms": "Si2–O8", "group": "OH", "length_ang": 1.677, "bond_order": 0.71, "charge": -0.96, "hydrogen_bonds_accepted": 0}]}], "barrier": {"at_25_C_kJ_per_mol": {"ωB97M-V": 51.6, "PBE0-D3(BJ)": 51.8, "r²SCAN-D4": 45.6, "LC-ωPBE-D3(BJ)": 56.0, "CCSD(T)": 54.8, "ωB97M-V in C-PCM": 53.5}, "range_over_the_methods_kJ_per_mol": 10.4, "that_range_as_percent_of_ωB97M-V's_barrier": 20, "by_ωB97M-V_it_runs": "from the separate reactants to saddle 1", "its_parts_by_ωB97M-V_kJ_per_mol": {"energy_in_a_vacuum": -54.4, "the_continuum": 30.7, "zero_point_energy": 15.5, "thermal_enthalpy": -6.0, "minus_T_times_entropy": 65.7}, "the_same_rise_by_the_structures'_B3LYP-D4_kJ_per_mol": 55.8}, "rates": [{"celsius": 25, "barrier_by_ωB97M-V_kJ_per_mol": 51.6, "log10_of_the_rate_per_second_with_1_mol_per_L_of_etchant": {"ωB97M-V": 3.8, "PBE0-D3(BJ)": 3.7, "r²SCAN-D4": 4.8, "LC-ωPBE-D3(BJ)": 3.0, "CCSD(T)": 3.2, "ωB97M-V in C-PCM": 3.4}, "log10_of_the_dilute_rate_constant_from_the_separate_reactants_by_ωB97M-V_L_per_mol_s": 3.8}, {"celsius": 80, "barrier_by_ωB97M-V_kJ_per_mol": 63.3, "log10_of_the_rate_per_second_with_1_mol_per_L_of_etchant": {"ωB97M-V": 3.5, "PBE0-D3(BJ)": 3.5, "r²SCAN-D4": 4.4, "LC-ωPBE-D3(BJ)": 2.8, "CCSD(T)": 3.0, "ωB97M-V in C-PCM": 3.2}}], "another_path": {"mechanism": "associative: the centre takes a new group, and the bond breaks afterwards", "points": ["the reactants' complex", "saddle 1", "intermediate 1", {"point": "saddle 5", "what": "Between the two ends of its descents, H14 moves from O8 to N3.", "unstable_mode_per_cm": "904i", "that_mode_mostly_changes": ["O8–H14", "N3–H14"], "free_energy_at_25_C_kJ_per_mol": {"ωB97M-V": 52.4, "PBE0-D3(BJ)": 48.4, "r²SCAN-D4": 38.4, "LC-ωPBE-D3(BJ)": 54.5, "CCSD(T)": 52.8, "ωB97M-V in C-PCM": 54.6}, "energy_without_thermal_terms_by_ωB97M-V_kJ_per_mol": -26.1, "centre": "Si2", "centre's_charge": 1.75, "centre's_neighbours": [{"atoms": "Si2–N5", "group": "NH₂, which leaves", "length_ang": 1.759, "bond_order": 0.73, "charge": -1.0, "hydrogen_bonds_accepted": 1}, {"atoms": "Si2–N1", "group": "NH₂", "length_ang": 1.73, "bond_order": 0.81, "charge": -1.04, "hydrogen_bonds_accepted": 0, "angle_from_the_leaving_atom": 128}, {"atoms": "Si2–N3", "group": "NH₃", "length_ang": 1.835, "bond_order": 0.58, "charge": -0.87, "hydrogen_bonds_accepted": 0, "angle_from_the_leaving_atom": 117}, {"atoms": "Si2–O4", "group": "OH", "length_ang": 1.754, "bond_order": 0.58, "charge": -0.97, "hydrogen_bonds_accepted": 0, "angle_from_the_leaving_atom": 90}, {"atoms": "Si2–O7", "group": "O(O)", "length_ang": 1.876, "bond_order": 0.45, "charge": -0.56, "hydrogen_bonds_accepted": 1, "angle_from_the_leaving_atom": 84}], "other_changing_bonds": [{"atoms": "N3–H14", "length_ang": 1.238, "bond_order": 0.49}, {"atoms": "O8–H14", "length_ang": 1.286, "bond_order": 0.37}]}, {"point": "intermediate 4", "what": "an adduct", "molecules": "SiH₈N₃O₃⁻ + 3 H₂O", "free_energy_at_25_C_kJ_per_mol": {"ωB97M-V": 19.0, "PBE0-D3(BJ)": 17.9, "r²SCAN-D4": 7.2, "LC-ωPBE-D3(BJ)": 22.4, "CCSD(T)": 20.5, "ωB97M-V in C-PCM": 26.7}, "energy_without_thermal_terms_by_ωB97M-V_kJ_per_mol": -73.3, "note": "It's the same molecule as intermediate 2, but for its conformer and any protons away from the centre, with a like group named as the one that leaves. So no saddle need be crossed between them.", "centre": "Si2", "centre's_charge": 1.75, "centre's_neighbours": [{"atoms": "Si2–N5", "group": "NH₂, which leaves", "length_ang": 1.75, "bond_order": 0.74, "charge": -1.03, "hydrogen_bonds_accepted": 1}, {"atoms": "Si2–N1", "group": "NH₂", "length_ang": 1.752, "bond_order": 0.74, "charge": -1.01, "hydrogen_bonds_accepted": 1, "angle_from_the_leaving_atom": 124}, {"atoms": "Si2–N3", "group": "NH₃", "length_ang": 2.071, "bond_order": 0.36, "charge": -0.77, "hydrogen_bonds_accepted": 0, "angle_from_the_leaving_atom": 87}, {"atoms": "Si2–O4", "group": "OH", "length_ang": 1.715, "bond_order": 0.64, "charge": -0.99, "hydrogen_bonds_accepted": 0, "angle_from_the_leaving_atom": 96}, {"atoms": "Si2–O6", "group": "O(O)", "length_ang": 1.716, "bond_order": 0.65, "charge": -0.63, "hydrogen_bonds_accepted": 0, "angle_from_the_leaving_atom": 115}]}, "intermediate 2", "saddle 3", "intermediate 3", "saddle 4", "the products' complex"], "barrier_at_25_C_kJ_per_mol": {"ωB97M-V": 52.4, "PBE0-D3(BJ)": 51.8, "r²SCAN-D4": 45.6, "LC-ωPBE-D3(BJ)": 56.0, "CCSD(T)": 54.8, "ωB97M-V in C-PCM": 54.6}}, "net_reaction": {"about": "That bond's reaction with the neutral reagent, between separate molecules in the continuum with no explicit water, each at 1 mol/L but for water, which is pure. Against eight measured equilibria, ωB97M-V's net reactions are 28 kJ/mol (109%) too favourable for the four in which HF replaces a borate's OH, and 6 (47%) off on average for the rest.", "smiles": "N[Si](N)(N)O + OO >> N + N[Si](N)(O)OO", "free_energy_at_25_C_kJ_per_mol": {"ωB97M-V": -32.5, "PBE0-D3(BJ)": -29.0, "r²SCAN-D4": -37.2, "LC-ωPBE-D3(BJ)": -28.3, "CCSD(T)": -32.5, "ωB97M-V in C-PCM": -36.9}, "energy_without_thermal_terms_by_ωB97M-V_kJ_per_mol": -32.3}, "other_saddles_or_held_points": {"about": "These are the structures' own B3LYP-D4 energies, with no thermal terms, above the reactants' complex. None is on the paths above.", "list": [{"between": ["intermediate 4", "an adduct"], "is_a_saddle": true, "energy_kJ_per_mol": 29.1, "changing_bonds_ang": ["O–H 1.22", "O–H 1.21"]}, {"between": ["the reactants' complex", "an adduct"], "is_a_saddle": true, "energy_kJ_per_mol": 52.5, "changing_bonds_ang": ["Si–O 2.58"]}, {"between": ["intermediate 3", "intermediate 1"], "is_a_saddle": true, "energy_kJ_per_mol": 53.0, "changing_bonds_ang": ["N–H 1.33", "O–H 1.19"]}, {"between": ["the reactants' complex", "intermediate 3"], "is_a_saddle": true, "energy_kJ_per_mol": 58.2, "changing_bonds_ang": ["Si–O 2.72"]}]}, "starts_in_the_search": 8623, "series": ["Si–NH₂, with NH₂ or OH on the centre, in which what changes is the number of OH groups on the centre", "Si(NH₂)₂(OH)–NH₂ with each etchant"], "structures_ang": {"the separate cluster": ["N 0.001 1.604 -0.238", "Si 0.127 -0.075 0.105", "N -1.036 -0.932 1.031", "N 0.137 -0.829 -1.426", "O 1.470 -0.211 1.086", "H -0.708 1.931 -0.892", "H 0.132 2.283 0.509", "H -1.070 -0.804 2.040", "H -1.974 -1.060 0.658", "H 0.073 -1.840 -1.516", "H 0.624 -0.414 -2.216", "H 2.225 0.349 0.857"], "the reactants' complex": ["N -0.543 1.636 -1.998", "Si 0.138 0.529 -0.859", "N 1.563 1.227 -0.129", "O -0.988 0.133 0.214", "N 0.795 -0.964 -1.543", "O -0.725 -2.346 0.901", "O 0.704 -2.498 0.689", "O 2.061 -0.438 2.113", "O -0.486 0.811 2.772", "O -3.543 0.611 -0.241", "H 0.042 1.992 -2.752", "H -1.485 1.460 -2.345", "H 2.408 1.226 -0.704", "H -0.877 -1.355 0.684", "H 0.840 -2.026 -0.206", "H 1.720 -0.883 -1.971", "H 0.188 -1.416 -2.231", "H 1.446 2.170 0.244", "H 1.968 0.184 1.341", "H 1.631 -1.252 1.776", "H 0.410 0.425 2.817", "H -0.740 0.615 1.829", "H -3.954 -0.262 -0.324", "H -2.570 0.420 -0.077"], "saddle 1": ["N 0.181 2.116 -0.837", "Si -0.346 0.481 -1.194", "N 0.904 -0.519 -1.812", "O -1.210 0.599 -2.657", "N -1.579 -0.134 -0.131", "O 2.037 1.015 0.758", "O 0.882 0.126 0.851", "O 1.611 -2.339 1.164", "O -0.441 1.139 2.852", "O -1.017 -2.907 0.280", "H -0.385 2.622 -0.155", "H 0.307 2.715 -1.654", "H 1.514 -1.034 -1.188", "H 0.736 -1.021 -2.679", "H -1.952 1.219 -2.645", "H 1.641 1.680 0.127", "H -1.535 0.127 0.852", "H -2.537 -0.035 -0.466", "H 1.758 -2.483 2.110", "H 1.383 -1.350 1.075", "H 0.084 0.752 2.075", "H -0.685 2.031 2.566", "H -1.256 -1.962 0.094", "H -0.096 -2.838 0.614"], "intermediate 1": ["N -1.221 -0.481 0.155", "Si 0.245 0.063 -0.666", "N 1.071 -1.131 -1.665", "O -0.574 0.686 -2.092", "N 0.940 1.626 -0.216", "O 1.189 -0.581 0.854", "O 0.787 -1.943 1.187", "O 0.389 0.733 3.119", "O -0.641 -3.321 -1.836", "O -0.758 2.872 1.578", "H -2.101 -0.407 -0.352", "H -1.363 -0.178 1.117", "H 1.955 -1.491 -1.310", "H 1.175 -0.888 -2.649", "H -1.268 1.325 -1.881", "H 1.113 2.253 -1.000", "H 1.767 1.617 0.381", "H -0.167 -1.909 0.926", "H 0.707 0.248 2.316", "H -0.066 1.513 2.740", "H -1.302 -3.156 -1.147", "H -0.019 -2.538 -1.764", "H -1.668 2.638 1.341", "H -0.190 2.448 0.864"], "saddle 2": ["N 1.960 0.685 -0.899", "Si 0.281 0.567 -0.384", "N -0.624 1.786 0.498", "O -0.599 -0.798 -0.903", "N 0.741 -0.314 1.231", "O -0.127 1.340 -1.995", "O -1.531 1.167 -2.345", "O -1.296 -1.701 1.685", "O 2.640 -1.886 -1.802", "O -3.004 0.429 1.369", "H 2.169 1.300 -1.685", "H 2.650 0.838 -0.165", "H -0.345 2.008 1.452", "H -0.842 2.648 0.002", "H -0.920 -1.364 -0.174", "H 1.032 0.313 1.985", "H 1.514 -0.971 1.102", "H -1.675 0.243 -2.042", "H -1.111 -2.471 2.240", "H -0.292 -1.050 1.588", "H 2.387 -0.971 -1.492", "H 1.797 -2.359 -1.862", "H -2.261 0.979 1.011", "H -2.543 -0.416 1.585"], "intermediate 2": ["N -0.589 0.825 2.034", "Si 0.172 0.048 0.662", "N 1.822 0.383 0.171", "O -0.624 -1.266 -0.010", "N 0.939 -1.340 1.954", "O -0.454 1.207 -0.519", "O -1.631 0.726 -1.271", "O 1.996 -0.952 -2.373", "O -3.284 0.790 0.824", "O -0.438 -0.031 -3.430", "H -0.298 0.609 2.986", "H -0.733 1.829 1.948", "H 1.964 1.283 -0.286", "H 2.586 0.220 0.824", "H -1.224 -0.859 -0.686", "H 0.190 -1.823 2.460", "H 1.457 -2.064 1.449", "H -0.941 0.302 -2.602", "H 1.990 -0.557 -1.466", "H 1.154 -0.634 -2.774", "H -2.778 0.788 -0.042", "H -2.549 0.717 1.470", "H -0.302 0.753 -3.981", "H 1.575 -0.956 2.659"], "saddle 3": ["N -0.357 0.702 2.758", "Si -0.177 0.349 1.069", "N 1.030 1.196 0.093", "O -0.973 -0.920 0.369", "N 1.310 -0.969 1.581", "O -1.501 1.494 0.607", "O -2.446 0.796 -0.285", "O 1.034 0.061 -2.460", "O 0.124 -2.412 -1.480", "O -1.508 1.313 -2.763", "H 0.402 0.585 3.425", "H -0.970 1.464 3.036", "H 0.780 2.158 -0.130", "H 1.999 1.184 0.411", "H -1.884 -0.253 -0.097", "H 0.927 -1.727 2.153", "H 1.706 -1.408 0.746", "H -1.877 1.147 -1.852", "H 1.082 0.472 -1.548", "H 0.756 -0.863 -2.268", "H -0.601 -2.818 -1.976", "H -0.322 -1.865 -0.755", "H -0.625 0.883 -2.742", "H 2.093 -0.567 2.106"], "intermediate 3": ["N -0.878 0.678 2.142", "Si -0.526 0.627 0.438", "N 0.185 2.044 -0.337", "O -0.663 -0.778 -0.382", "N 1.416 0.115 0.957", "O -2.176 1.229 -0.043", "O -3.054 0.083 -0.288", "O 1.637 1.175 -2.600", "O 1.053 -1.535 -2.153", "O -0.433 -2.941 1.083", "H -1.850 0.736 2.433", "H -0.327 0.168 2.827", "H -0.486 2.747 -0.646", "H 0.929 2.521 0.173", "H -2.336 -0.588 -0.498", "H 1.990 0.015 0.116", "H 1.898 0.777 1.571", "H -0.787 -2.710 1.955", "H 1.109 1.516 -1.826", "H 1.496 0.203 -2.552", "H 0.357 -1.246 -1.463", "H 0.547 -1.947 -2.869", "H -0.531 -2.095 0.538", "H 1.433 -0.795 1.425"], "saddle 4": ["N -1.120 0.535 2.020", "Si -0.880 0.651 0.313", "N 0.055 2.004 -0.269", "O -0.754 -0.750 -0.448", "N 1.724 -0.047 1.108", "O -2.436 1.213 -0.236", "O -3.268 0.071 -0.604", "O 1.778 1.220 -2.373", "O 1.130 -1.490 -2.073", "O -0.539 -2.918 1.040", "H -1.733 1.230 2.442", "H -0.300 0.394 2.605", "H -0.500 2.778 -0.636", "H 0.738 2.377 0.390", "H -2.560 -0.603 -0.790", "H 2.202 -0.073 0.206", "H 2.335 0.462 1.751", "H -0.795 -2.656 1.936", "H 1.166 1.524 -1.651", "H 1.638 0.247 -2.379", "H 0.381 -1.204 -1.451", "H 0.689 -1.879 -2.841", "H -0.632 -2.075 0.497", "H 1.683 -1.012 1.442"], "the products' complex": ["N -0.167 0.781 1.974", "Si 0.189 -0.610 0.620", "N 1.652 0.230 0.167", "O 0.222 -1.704 1.911", "N -0.148 3.355 0.528", "O 0.448 -1.928 -0.548", "O -0.291 -1.746 -1.816", "O -1.274 -0.159 -0.066", "O 0.951 0.447 -2.674", "O -1.875 -3.796 -1.775", "H -1.074 0.631 2.424", "H -0.191 1.730 1.536", "H 2.402 -0.340 -0.216", "H -0.585 3.164 -0.377", "H 0.285 -2.621 1.603", "H 0.816 3.633 0.329", "H -0.616 4.180 0.910", "H 0.531 0.800 2.722", "H 1.269 0.679 -1.775", "H -1.299 -0.667 -0.920", "H 0.462 -0.408 -2.478", "H 2.042 0.961 0.758", "H -2.491 -3.626 -1.048", "H -1.257 -2.985 -1.791"], "saddle 5": ["N 1.517 -1.443 -1.778", "Si 0.683 -0.229 -0.871", "N 0.927 -0.303 0.946", "O 1.928 0.989 -1.073", "N -0.519 0.912 -1.458", "O -0.500 -2.577 0.107", "O -0.791 -1.367 -0.642", "O -0.651 1.082 2.346", "O -2.636 -0.336 1.164", "O -0.938 2.972 0.450", "H 2.349 -1.223 -2.318", "H 1.084 -2.308 -2.084", "H 1.875 -0.033 1.216", "H 0.168 0.393 1.634", "H 2.823 0.681 -0.876", "H -0.187 1.518 -2.207", "H -1.435 0.546 -1.713", "H 0.781 -1.257 1.289", "H -0.406 -3.247 -0.592", "H -0.369 1.036 3.271", "H -1.997 0.193 1.709", "H -2.054 -0.711 0.463", "H -0.837 2.427 1.272", "H -0.813 2.284 -0.255"], "intermediate 4": ["N -0.888 1.380 1.125", "Si -0.748 0.014 0.037", "N -0.877 1.406 -1.492", "O -0.490 -1.132 1.287", "N -2.111 -0.801 -0.698", "O 0.752 -0.248 -0.755", "O 1.479 -1.461 -0.342", "O 1.843 2.141 1.603", "O -0.312 -2.898 -1.775", "O 3.203 -0.280 1.181", "H -1.136 1.149 2.086", "H -1.389 2.220 0.841", "H -0.821 0.959 -2.410", "H -0.109 2.082 -1.450", "H 0.318 -1.622 1.008", "H -2.651 -1.410 -0.086", "H -2.738 -0.316 -1.337", "H -1.747 1.945 -1.473", "H 2.544 -0.793 0.591", "H 0.899 1.902 1.420", "H -1.041 -2.270 -1.570", "H 0.450 -2.493 -1.275", "H 2.336 1.298 1.471", "H 3.233 -0.775 2.013"]}, "run_times": ["search by a learned potential (OrbMol-v2) plus a model of solvation (24 atoms): 716 s on 32 vCPUs (AMD EPYC).", "convergence of saddles, with the descents to their ends, by B3LYP-D4 in C-PCM water, in PySCF, 9 runs (24 atoms): 229 to 1,085 s each on 8 vCPUs (AMD EPYC, Intel Xeon).", "relaxation of the lowest candidates by B3LYP-D4 in C-PCM water, in PySCF, 6 runs (24 atoms): 344 to 459 s each on 8 vCPUs (AMD EPYC, Intel Xeon).", "vibrations by B3LYP-D4 in C-PCM water, in PySCF, 11 runs (24 atoms): 485 to 824 s each on 16 vCPUs (AMD EPYC, Intel Xeon).", "def2-TZVPD single points in PySCF, in four functionals in SMD water, and in ωB97M-V also in C-PCM and a vacuum, 19 runs (4 to 24 atoms): 14 to 848 s each on 4 vCPUs (AMD EPYC, Intel Xeon).", "search by a learned potential (OrbMol-v2) plus a model of solvation, 3 runs (12 atoms): 49 to 329 s each on 16 vCPUs (AMD EPYC).", "relaxation of the lowest candidates by B3LYP-D4 in C-PCM water, in PySCF, 5 runs (4 to 12 atoms): 19 to 146 s each on 4 vCPUs (AMD EPYC, Intel Xeon).", "vibrations by B3LYP-D4 in C-PCM water, in PySCF, 5 runs (4 to 12 atoms): 12 to 200 s each on 4 vCPUs (AMD EPYC).", "search by a learned potential (OrbMol-v2) plus a model of solvation, 2 runs (4 atoms): 14 to 60 s each on 4 vCPUs (AMD EPYC)."]}